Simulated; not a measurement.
{"formula": "CrCoSi2", "space_group": "P2_1", "property": "band gap", "method": {"name": "HSE06, without phonons or spin–orbit coupling", "program": "dft", "known_error": "In our tests HSE06 and r²SCAN disagreed on which magnets are half-metals, as on Co₂MnSi and Co₂FeSi, and we have no test of one spin's gap against measurement."}, "notes": ["HSE06 exaggerates a metal's splitting of the spins, and can make a half-metal of one that really has no such gap, or no moments.", "The remaining notes are on the crystal's structure and ground state.", "r²SCAN puts the magnetic metals Cr, Fe and Co too low in energy beside many of their compounds, so one that has been made can seem unstable, most of all where that element is among its competing phases.", "r²SCAN can give a metal moments that are too large, or that the real one lacks, and can choose the wrong order."], "caution": "Some of these results are doubtful; see the notes after them.", "values": {"band_gap_eV": 0.0, "gap_of_one_spin_eV": 1.59, "sizes_of_the_largest_moments_within_atomic_spheres_μB": {"Cr": 1.77, "Co": 1.03}}, "structure": {"cell": {"a": 4.527, "b": 4.415, "c": 4.524, "beta": 90.28}, "sites": [["Cr", "2a", 0.1004, 0, 0.1253], ["Co", "2a", 0.3907, 0.776, 0.6378], ["Si", "2a", 0.094, 0.4817, 0.3588], ["Si", "2a", 0.4146, 0.295, 0.8396]], "relaxed_in": "r²SCAN", "starting_structure": "a calculated one from the Alexandria database"}, "ground_state": {"method": "r²SCAN", "program": "dft", "energy_above_hull_meV_per_atom": 91, "band_gap_eV": 0.0, "magnetic_order": "ferromagnetic"}, "notes_on_the_results": {"notes": ["It is a half-metal in HSE06: the majority spin has a gap of 1.59 eV, with the Fermi level about 0.3 eV above the gap's lower edge.", "The moments change markedly in HSE06: one on Co is 1.03 μB, against 0.01 μB in r²SCAN.", "In a metal a hybrid usually overstates the moments of d electrons, so the larger moment needn't be the right one.", "In r²SCAN it isn't a half-metal.", "HSE06's run for the gap ends with other moments than the ground state's: the moment on one Co goes from 0.01 to 1.03 μB and some moments are opposed to the others."]}, "run_times": {"this_property": ["HSE06 single point with band energies (8 atoms, 192 k-points, bands at 10 k-points, spin-polarised): 65 s on 16 vCPUs (AMD EPYC).", "HSE06 single point (8 atoms, 192 k-points, spin-polarised): 33 s on 16 vCPUs (AMD EPYC).", "Together these used 26 vCPU-minutes."]}}